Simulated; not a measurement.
{"formula": "(NH4)2Fe3(P2O7)2·2H2O", "space_group": "P2_1/c", "property": "relaxed structure and formation energy", "method": {"name": "r²SCAN+U+rVV10 (U = 2.5 eV on Fe)", "program": "dft", "known_error": "On oxides and halides with a U in our tests, it missed measured formation enthalpies by 0.03 eV per atom and volumes by 2% on average. Its competing phases and elements may have used any of our builds. Put on one zero, their energies agreed within 0.13 meV per atom in nine of ten, but about one magnetic run in fifty ended in another state."}, "notes": ["The hull is built from a list of measured and predicted phases of these elements, in the same method. Most of those were relaxed by a learned potential and then loosely by DFT, which in a few left the potential's cell as it was.", "The energies of the metals with a U, and of O₂, F₂ and Cl₂, each have a shift that is fitted to measured formation enthalpies.", "The formation energy leaves out zero-point energy, which matters with so much hydrogen, and in our tests those of compounds rich in N–H bonds lay 0.06 to 0.19 eV per atom below their measured enthalpies.", "A label such as H1 counts that element's sites, in the structure's order.", "The formation energy is relative to N₂ molecules, H₂ molecules, Fe's fitted energy, black P (measured enthalpies usually start from red P or else from white P, which lies higher) and O₂'s fitted energy.", "Our list of phases has no other structure of this formula, so none was compared.", "In our tests on oxides, the gap in r²SCAN with a U missed measured ones by 0.5 eV on average, and was about as often too wide as too narrow.", "r²SCAN+U+rVV10 can choose the wrong magnetic order, or give one to a crystal that really has none."], "caution": "Some of these results are doubtful; see the notes after them.", "structure": {"cell": {"a": 9.271, "b": 8.104, "c": 9.377, "beta": 99.44}, "sites": [["N", "4e", 0.4352, 0.2309, 0.0187], ["H", "4e", 0.2166, 0.0253, 0.7409], ["H", "4e", 0.3738, 0.5123, 0.2043], ["H", "4e", 0.3514, 0.1964, 0.5401], ["H", "4e", 0.4374, 0.1223, 0.0783], ["H", "4e", 0.4243, 0.203, 0.9115], ["H", "4e", 0.4637, 0.7113, 0.9476], ["Fe", "2a", 0, 0, 0], ["Fe", "4e", 0.1338, 0.6384, 0.9984], ["P", "4e", 0.0964, 0.2031, 0.2895], ["P", "4e", 0.3015, 0.5558, 0.7346], ["O", "4e", 0.003, 0.2088, 0.1396], ["O", "4e", 0.0394, 0.0784, 0.3876], ["O", "4e", 0.1278, 0.1297, 0.8605], ["O", "4e", 0.189, 0.6207, 0.6104], ["O", "4e", 0.2538, 0.1348, 0.2618], ["O", "4e", 0.2695, 0.507, 0.1617], ["O", "4e", 0.3008, 0.6474, 0.8758], ["O", "4e", 0.4542, 0.5386, 0.6991]], "relaxed_in": "r²SCAN+U+rVV10 (U = 2.5 eV on Fe)", "before_relaxation": {"source": "a measured one from the Crystallography Open Database", "space_group": "P2_1/c", "cell": {"a": 9.413, "b": 8.194, "c": 9.399, "beta": 99.65}, "sites": [["N", "4e", 0.4452, 0.2239, 0.0133], ["H", "4e", 0.223, 0.016, 0.735], ["H", "4e", 0.353, 0.521, 0.204], ["H", "4e", 0.368, 0.213, 0.515], ["H", "4e", 0.45, 0.137, 0.07], ["H", "4e", 0.45, 0.177, 0.921], ["H", "4e", 0.48, 0.706, 0.961], ["Fe", "2a", 0, 0, 0], ["Fe", "4e", 0.1315, 0.6398, 0.9984], ["P", "4e", 0.0942, 0.2014, 0.2907], ["P", "4e", 0.2956, 0.5553, 0.7366], ["O", "4e", 0.0029, 0.2049, 0.1408], ["O", "4e", 0.0375, 0.0801, 0.3896], ["O", "4e", 0.126, 0.1331, 0.8602], ["O", "4e", 0.1868, 0.6192, 0.6113], ["O", "4e", 0.2491, 0.1321, 0.265], ["O", "4e", 0.2699, 0.5094, 0.1629], ["O", "4e", 0.294, 0.6456, 0.8771], ["O", "4e", 0.4462, 0.5385, 0.7028]]}}, "values": {"formation_energy_eV_per_atom": -1.61, "energy_above_hull_meV_per_atom": 0, "band_gap_eV": 3.26, "gap_is_direct": false, "least_direct_gap_eV": 3.31, "density_g_per_cm3": 2.81, "volume_Å3_per_atom": 9.39, "magnetic_order": "antiferromagnetic", "kind_of_order_is_decided_in_this_method": true, "net_moment_μB_per_formula_unit": 0.0, "dimensions_of_bonding": 2, "is_polar": false, "nearest_neighbours_Å": {"H–O": 0.98, "N–H": 1.02, "P–O": 1.51, "Fe–O": 2.07}, "neighbours": {"N": "4 H (2 at 1.02, 1 at 1.04 and 1 at 1.05 Å)", "H1 and H2": "1 O at 0.98 to 0.99 Å, facing 1 O at 1.72 to 1.75 Å (O–H···O 162 to 166°)", "H3 and H5": "1 N at 1.02 Å, facing 1 O at 2.12 to 2.21 Å (N–H···O 130 to 150°)", "H4 and H6": "1 N at 1.04 to 1.05 Å, facing 1 O at 1.63 to 1.72 Å (N–H···O 170 to 171°)", "Fe1 and Fe2": "6 O at 2.07 to 2.24 Å [FeO₆ octahedron, angles 77 to 98°]", "P1 and P2": "4 O at 1.51 to 1.64 Å", "O1, O2 and O4": "1 P at 1.52 to 1.53 Å and 2 Fe at 2.07 to 2.24 Å", "O3 and O7": "1 P at 1.52 Å and 1 Fe at 2.08 to 2.17 Å (P–O–Fe 125 to 128°)", "O5": "2 P at 1.62 and 1.64 Å (128° apart)", "O6": "2 H at 0.98 and 0.99 Å (106° apart) and 1 Fe at 2.11 Å", "O8": "1 P at 1.51 Å"}, "shortest_distances_of_other_pairs_Å": {"Fe–Fe": 3.18}, "lowest_mixture_of_other_formulas": [{"formula": "(NH4)2HPO4", "space_group": "P2_1/c", "share_of_atoms": 0.432, "formation_energy_eV_per_atom": -1.111, "structure_is_from": "the Materials Project"}, {"formula": "Fe2P2O7·2H2O", "space_group": "P2_1/c", "share_of_atoms": 0.345, "formation_energy_eV_per_atom": -1.831, "structure_is_from": "the Materials Project"}, {"formula": "Fe2P2O7", "space_group": "P2_1/c", "share_of_atoms": 0.223, "formation_energy_eV_per_atom": -2.219, "structure_is_from": "the Materials Project"}], "energy_above_that_mixture_meV_per_atom": -4}, "measured": ["Measured at 173 K: a = 9.413 Å, b = 8.194 Å, c = 9.399 Å and β = 99.65° (Liu et al., Acta Crystallographica E, 2011; COD 2233136). The relaxed volume is 2.8% smaller. In the measured cell, the relaxed fractional coordinates put every atom but H within 0.13 Å of its measured place, and every H within 0.34 Å. A measured place of H is often rough, above all where it was found with X-rays, which hardly see H and put it too near the atom that it is bonded to.", "Measured: volume 9.66 Å³/atom (173 K, diffraction)."], "notes_on_the_results": {"notes": ["DFT reaches this structure both by itself and after a learned potential has taken the relaxation's first steps. No distortion of lower symmetry was looked for, except any that an order of spins or orbitals brings, so the crystal may be unstable against one.", "Through its 6 O, Fe1 shares edges with 2 Fe, and corners with 6 P. Through its 6 O, Fe2 shares edges with 2 Fe, and corners with 5 P. Through its 4 O, P1 shares corners with 5 Fe and 1 P (P–O–P 128°). Through its 4 O, P2 shares corners with 3 Fe and 1 P (P–O–P 128°). That count leaves out N.", "The strongest bonds, judged by their lengths, form layers and separate NH₄ groups, and the shortest contact between those is H–O at 1.63 Å. Between atoms other than H it is N–O at 2.67 Å.", "Occupations of the d shells' natural orbitals, out of 1 for each spin, with U = 2.5 eV on Fe: Fe1, majority 1.00 × 3, 0.99 × 2 and minority 0.99, 0.09, 0.08, 0.03 × 2; Fe2, majority 1.00 × 3, 0.99 × 2 and minority 0.99, 0.10, 0.07, 0.03 × 2.", "The electrons with a U may settle in several states, and this is the lowest that a search found in this cell.", "The band gap is indirect, from the zone-boundary point k = (0.5, 0.5, −0.5) to Γ. The least direct gap lies at the zone-boundary point k = (0, 0.5, 0). Here k is in the reciprocal axes of the conventional cell."]}, "run_times": {"relaxation_and_ground_state": ["The learned potential PET-OMat, first guess at the structure, which DFT may not use (74 atoms): 39 s on 4 vCPUs (AMD EPYC).", "r²SCAN+U+rVV10 single point, 27 runs: from 11 s (74 atoms, 18 k-points, light settings) to 66 s (74 atoms, 18 k-points, spin-polarised, light settings) on 16 vCPUs, summing to 18 min.", "r²SCAN+U+rVV10 search for the lowest filling of the orbitals, 3 runs (74 atoms, 6 k-points, spin-polarised, light settings): 84 s to 9.5 min each on 16 vCPUs (AMD EPYC), summing to 20 min.", "r²SCAN+U+rVV10 relaxation, 5 runs (74 atoms, spin-polarised): from 61 s (12 k-points, 13 steps) to 4.4 min (54 k-points, 3 steps) on 16 vCPUs (AMD EPYC), summing to 13 min.", "r²SCAN+U+rVV10 single point with band energies, 2 runs (74 atoms, 54 k-points, spin-polarised): 1.8 min (bands at 69 k-points) and 2.2 min (bands at 68 k-points) on 16 vCPUs (AMD EPYC).", "Together these used 14 vCPU-hours."]}}